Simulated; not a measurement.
{"formula": "C6H8ClCuN2", "space_group": "C2/c", "property": "electric field gradients and quadrupole couplings", "method": {"name": "r²SCAN+rVV10", "program": "dft", "known_error": "In our tests on 74 crystals, 83 quadrupole couplings of various elements lay typically 10% from the measured ones, and within 25% four times in five, though small ones can be far off."}, "notes": ["The gradients are for atoms at rest. Vzz is the tensor's principal value of largest size. A coupling is the size of eQVzz/h, for the isotope's tabulated quadrupole moment Q (Stone, IAEA, INDC(NDS)-0833, 2021). A site's number counts its element's sites in the structure's order.", "Our tests had no ²H, and no ¹⁴N in a molecule. Where water or a CH₃, NH₃ or NH₄ group turns, a measured coupling is an average, and can be far smaller.", "The remaining notes are on the crystal's structure and ground state.", "r²SCAN binds monovalent Cu in halides too weakly against divalent Cu and the metal, by 0.3 to 0.5 eV for each Cu atom in our tests against measurement. So it makes the real CuCl, CuBr and CuI unstable, and halides with less Cu too stable.", "r²SCAN+rVV10 puts Cu's and Ag's filled d levels too high, so such a compound's gap is typically 0.6 to 1.1 eV too narrow, and can close."], "caution": "Some of these results are doubtful; see the notes after them.", "structure": {"cell": {"a": 18.705, "b": 6.97, "c": 12.394, "beta": 118.03}, "sites": [["N", "8f", 0.1305, 0.0889, 0.0436], ["N", "8f", 0.1385, 0.061, 0.7577], ["H", "8f", 0.0083, 0.2374, 0.0888], ["H", "8f", -0.007, 0.3233, 0.6074], ["H", "8f", 0.0378, 0.0787, 0.3493], ["H", "8f", 0.0816, 0.3972, 0.7406], ["H", "8f", 0.0706, 0.4462, 0.5929], ["H", "8f", 0.0851, 0.2983, 0.4173], ["H", "8f", 0.196, 0.3192, 0.1497], ["H", "8f", 0.2014, 0.189, 0.3413], ["Cu", "8f", 0.1623, 0.1529, 0.9181], ["C", "8f", 0.049, 0.1787, 0.4232], ["C", "8f", 0.0589, 0.3412, 0.6482], ["C", "8f", 0.0937, 0.0777, 0.5423], ["C", "8f", 0.0985, 0.1547, 0.6504], ["C", "8f", 0.168, 0.1835, 0.1507], ["C", "8f", 0.1714, 0.1111, 0.2559], ["Cl", "8f", 0.1996, 0.4784, 0.9585]], "relaxed_in": "r²SCAN+rVV10", "starting_structure": "a measured one from the Crystallography Open Database"}, "values": {"sites": {"N1": {"Vzz_1e21_V_per_m2": -6.67, "asymmetry": 0.25, "isotope": "14N", "quadrupole_coupling_size_MHz": 3.3, "highest_NQR_line_MHz": 2.68}, "N2": {"Vzz_1e21_V_per_m2": -6.59, "asymmetry": 0.29, "isotope": "14N", "quadrupole_coupling_size_MHz": 3.26, "highest_NQR_line_MHz": 2.68}, "H1": {"Vzz_1e21_V_per_m2": 2.81, "asymmetry": 0.03, "isotope": "2H", "quadrupole_coupling_size_MHz": 0.194, "highest_NQR_line_MHz": 0.147}, "H2": {"Vzz_1e21_V_per_m2": 2.68, "asymmetry": 0.03, "isotope": "2H", "quadrupole_coupling_size_MHz": 0.185, "highest_NQR_line_MHz": 0.14}, "H3": {"Vzz_1e21_V_per_m2": 2.79, "asymmetry": 0.04, "isotope": "2H", "quadrupole_coupling_size_MHz": 0.193, "highest_NQR_line_MHz": 0.147}, "H4": {"Vzz_1e21_V_per_m2": 2.7, "asymmetry": 0.05, "isotope": "2H", "quadrupole_coupling_size_MHz": 0.187, "highest_NQR_line_MHz": 0.142}, "H5": {"Vzz_1e21_V_per_m2": 2.78, "asymmetry": 0.04, "isotope": "2H", "quadrupole_coupling_size_MHz": 0.192, "highest_NQR_line_MHz": 0.146}, "H6": {"Vzz_1e21_V_per_m2": 2.6, "asymmetry": 0.02, "isotope": "2H", "quadrupole_coupling_size_MHz": 0.18, "highest_NQR_line_MHz": 0.136}, "H7": {"Vzz_1e21_V_per_m2": 2.77, "asymmetry": 0.07, "isotope": "2H", "quadrupole_coupling_size_MHz": 0.191, "highest_NQR_line_MHz": 0.147}, "H8": {"Vzz_1e21_V_per_m2": 2.72, "asymmetry": 0.1, "isotope": "2H", "quadrupole_coupling_size_MHz": 0.188, "highest_NQR_line_MHz": 0.145}, "Cu": {"Vzz_1e21_V_per_m2": -6.24, "asymmetry": 0.91, "Vzz_axis": "towards a neighbouring N", "isotope": "63Cu", "quadrupole_coupling_size_MHz": 33.2, "highest_NQR_line_MHz": 18.7}, "C1": {"Vzz_1e21_V_per_m2": 1.07, "asymmetry": 0.33}, "C2": {"Vzz_1e21_V_per_m2": 0.98, "asymmetry": 0.88}, "C3": {"Vzz_1e21_V_per_m2": 2.61, "asymmetry": 0.76}, "C4": {"Vzz_1e21_V_per_m2": 2.42, "asymmetry": 0.87}, "C5": {"Vzz_1e21_V_per_m2": -2.73, "asymmetry": 1.0}, "C6": {"Vzz_1e21_V_per_m2": -2.9, "asymmetry": 0.87}, "Cl": {"Vzz_1e21_V_per_m2": -6.35, "asymmetry": 0.32, "isotope": "35Cl", "quadrupole_coupling_size_MHz": 12.5, "highest_NQR_line_MHz": 6.38}}}, "ground_state": {"method": "r²SCAN+rVV10", "program": "dft", "energy_above_hull_meV_per_atom": 190, "magnetic_order": "none"}, "notes_on_the_results": {"notes": ["By Löwdin's projections, Cu's d orbitals hold 9.70 electrons, and dxy + dx²−y² − (dxz + dyz)/2 − dz² is +0.07, with z along the axis of Vzz. These counts move charge from anions to cations, so they compare only between sites with like neighbours, and to about 0.03 electron. A positive imbalance makes Vzz more positive, but uneven p orbitals, which aren't counted, often outweigh it.", "Where the asymmetry is near 1, Vzz's sign and axis say little.", "The remaining notes are on the crystal's structure and ground state.", "Its volume ends 5% smaller than in the measured structure from which it began. The calculation leaves out thermal and zero-point expansion."]}, "run_times": {"this_property": ["r²SCAN+rVV10 single point with electric field gradients (72 atoms, 60 k-points): 32 s on 16 vCPUs (AMD EPYC).", "r²SCAN+rVV10 single point (72 atoms, 60 k-points): 44 s on 16 vCPUs (AMD EPYC).", "Together these used 20 vCPU-minutes."]}}